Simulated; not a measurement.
{"property": "hyperfine couplings of a paramagnetic defect, as ESR and ENDOR would see them", "host": "Hf₀.₅Zr₀.₅O₂ in hafnia's polar orthorhombic form, with Hf and Zr in alternate (001) planes", "formula": "HfZrO4", "defect": "Ag on a site of Hf", "symbol": "Ag_Hf", "charge": 0, "spin_S": "1/2", "method": "Every coupling is calculated by DFT, and not measured, in the plane-wave PAW program VASP 6.6.1 (a patched build), with the tensors as in Szász, Hornos, Marsman and Gali (Phys. Rev. B 88, 075202). Each is under its method's name: the screened hybrid HSE06; DD-PBE0, an unscreened hybrid with a share of 1/ε∞ = 0.205 of exact exchange (with ε∞ from r²SCAN in our DFT code); the meta-GGA r²SCAN; or the GGA PBEsol. With less exact exchange a trapped carrier tends to spread further. The cell has 144 sites, on r²SCAN's lattice from our DFT code, with the Γ point alone, a cutoff of 400 eV and the PAW files Ag_sv_GW, Hf_sv, O and Zr_sv_GW. The starting structure and the spin came from an earlier search over sites, shapes and spins, in r²SCAN and HSE06 in our DFT code. HSE06 relaxed it at that spin, aiming at forces under 0.05 eV/Å. Each method was then made self-consistent at that one structure and spin, from HSE06's orbitals. The contact term includes VASP's perturbative term for the core's polarisation at Ag and O, which VASP finds with a GGA's potential in every method. It leaves out the frozen core's polarisation at Hf and Zr. No quadrupole coupling is given for Hf, as the field gradient there depends too much on the PAW file or on spin–orbit coupling. The calculation is scalar-relativistic, with no spin–orbit coupling, and so has no g shift and no orbital term. It has no vibrations either. Nuclear spins, moments and abundances are from EasySpin's table, after Stone (IAEA INDC(NDS)-0658 and 0650).", "lab_check": "For transition-metal guests' own nuclei, the method missed its check against 28 measured couplings: HSE06's median error in a coupling's size was 39%, with 8 within 30%. DD-PBE0's was 39%, r²SCAN's 51% and PBEsol's 48%. Even the 16 d³ and d⁵ ions of V to Fe, which have little orbital moment, were all too small in size in HSE06, by 30 to 57%. The 5 d⁷ and d⁸ ions of Co, Ni and Cu, whose orbital term is left out, were all too large, by 15 to 216%. For nuclei other than transition-metal guests' own, the method passed its check against 73 measured couplings of 45 centres: HSE06's median error in a coupling's size was 7%, with 65 within 30%. DD-PBE0's was 7%, r²SCAN's 10% and PBEsol's 19%. HSE06's median error in 16 measured quadrupole couplings' sizes was 8%, and 58 of 71 centres had the point group of their source's model. Signs weren't checked, and many of the measured values were read from abstracts or from others' tables. Another 8 measured centres have no finished calculation.", "known_error": "In tests in HSE06 on a few centres, the largest coupling of the atom with the most spin changed by up to 7% in a cell twice as large (5 centres, in SiC, AlN, Si₃N₄ and HfO₂), by up to 3% with a higher cutoff and finer grids (9 centres), and by under 1% when relaxed further (10). In the first two of those tests, weaker couplings changed by up to 11% and 6%. All of those were at the Γ point. For five more centres in smaller cells of InGaZnO₄, In₂O₃ and ZnO, three of them at a mean-value point, the higher cutoff and finer grids changed none by over 4%. In narrower gaps the spin reaches further, and the errors are larger: for Se⁺ in Si, in PBEsol, 512 sites on a mesh changed the nearest Si's coupling by about 20%, and a weaker one by over a factor of two. Each PAW file was tested on a few small radicals or free ions, against all-electron X2C in PySCF in the same functional, with the coupling's operator by our own code. Each isotope below has VASP's error in a for the worst test with s-like spin, and for the worst with pure p or d spin, whose a comes from polarisation alone, where there was such a test. Those errors are percentages of the all-electron HSE06 value, and a positive one lies on the side away from zero. With p or d spin, much of r²SCAN's and PBEsol's difference from HSE06 in a is this error in the core's treatment, so b and the atoms' spins compare the functionals more fairly. The field gradients weren't tested in that way. Quadrupole couplings of B, Zn, Ga, Ge and In may be somewhat off. Searching 47 defects again, with three times the random moves, found a state that was over 0.1 eV lower at 5 of their 154 stable charges (3%), all in oxides.", "definitions": "Couplings are for H = S·A·I, with the state's whole spin S, and include the sign of the isotope's magnetic moment. The isotropic part a is the contact term. The axial part b is half of the dipolar principal value of largest size, so an axial tensor has a + 2b along its axis and a − b across it. At g = 2, 28.0 MHz splits a line by 1 mT. Vzz is the electric field gradient's principal value of largest size, and η is |Vxx − Vyy|/|Vzz|. In the methods other than HSE06, b and Vzz are from the principal values whose axes lie nearest to HSE06's. An atom's spin is the net spin, in electrons, of all the space that is nearer to it than to any other atom, so a vacancy's is shared among its neighbours. The parts by angular momentum are those within its PAW sphere, which misses much of a diffuse orbital and can take in some of a neighbour's. Places are in Å from the defect's middle. They and the axes are in the Cartesian frame of the primitive cell below. A small v is a vacancy.", "notes": ["Spin lies in the d shell of Ag. Except in high-spin d⁵ and octahedral d³, the missing orbital term can change its couplings by up to a factor of three, or even their sign.", "A small a of Zr is rough, and wasn't used in finding the point group. The couplings were calculated with VASP's fine grid doubled. "], "structure_in_HSE06": {"in_words": "One Ag lies on a 7-fold site of Hf, with 5 O at 1.99 to 2.53 Å. Of the host's other atoms, these have drawn together: O–Hf from 3.44 to 2.69 Å.", "atoms_as_element_x_y_z_spin": ["Ag 0.00 0.00 0.00 0.04", "O -0.98 -1.51 -0.85 0.00", "O 1.61 -0.84 -0.87 0.00", "O 1.14 1.39 1.01 0.01", "O -1.47 1.06 1.00 0.01", "O 0.45 -0.78 2.36 0.57", "O 1.14 1.71 -1.59 0.00", "O -1.82 1.31 -1.58 0.00", "O 1.67 -0.86 4.18 0.35"]}, "spin_on_all_atoms_by_element": {"HSE06": {"Ag": 0.04, "Hf": -0.01, "O": 0.99, "Zr": -0.02}, "DD-PBE0": {"Ag": 0.04, "Hf": -0.01, "O": 0.98, "Zr": -0.02}, "r²SCAN": {"Ag": 0.07, "Hf": -0.01, "O": 0.96, "Zr": -0.02}, "PBEsol": {"Ag": 0.08, "Hf": 0.0, "O": 0.94, "Zr": -0.01}}, "isotopes": {"¹⁰⁷Ag": {"I": "1/2", "γ/2π_MHz/T": -1.731, "natural_abundance_percent": 51.839, "tests_on_radicals": {"with pure d spin": {"all_electron_a_in_HSE06_MHz": 108, "VASP's_error_percent": {"HSE06": 2}}, "with s-like spin": {"all_electron_a_in_HSE06_MHz": -1759, "VASP's_error_percent": {"HSE06": 1, "r²SCAN": 1, "PBEsol": 0}}, "VASP's_error_in_b_in_HSE06_percent": 1}}, "¹⁷O": {"I": "5/2", "γ/2π_MHz/T": -5.774, "Q_barn": -0.0256, "natural_abundance_percent": 0.038, "tests_on_radicals": {"with s-like spin": {"all_electron_a_in_HSE06_MHz": -275, "VASP's_error_percent": {"HSE06": 3, "r²SCAN": 15, "PBEsol": 6}}, "with pure p spin": {"all_electron_a_in_HSE06_MHz": -58.8, "VASP's_error_percent": {"HSE06": 5, "r²SCAN": 69, "PBEsol": 19}}, "VASP's_error_in_b_in_HSE06_percent": 2}}, "⁹¹Zr": {"I": "5/2", "γ/2π_MHz/T": -3.975, "Q_barn": -0.176, "natural_abundance_percent": 11.22, "tests_on_radicals": {"with pure d spin": {"all_electron_a_in_HSE06_MHz": 241, "VASP's_error_percent": {"HSE06": 16, "r²SCAN": 58}}, "with s-like spin": {"all_electron_a_in_HSE06_MHz": -255, "VASP's_error_percent": {"HSE06": -12, "r²SCAN": -9, "PBEsol": -10}}, "VASP's_error_in_b_in_HSE06_percent": 0}}, "¹⁷⁷Hf": {"I": "7/2", "γ/2π_MHz/T": 1.728, "Q_barn": 3.37, "natural_abundance_percent": 18.6, "tests_on_radicals": {"with pure d spin": "none", "with s-like spin": {"all_electron_a_in_HSE06_MHz": 511, "VASP's_error_percent": {"HSE06": 10, "r²SCAN": 10, "PBEsol": 12}}, "VASP's_error_in_b_in_HSE06_percent": -7}}}, "about_the_shells": "No symmetry was imposed on the runs. The approximate point group has those of the crystal's operations that keep the nearby atoms within 0.07 Å (0.2 Å in a flexible network, if its bonds match), and the main spins and their couplings within 15%, in HSE06 or on a mesh if one was run. Spins and tensors are averaged over it, since the supercell and its k-point often have less symmetry than the defect. Where they split like nuclei by more than that, the group found is too low. A shell is the nuclei of one element that lie about as far from the defect's middle and whose principal values match within about 5% of the largest, by symmetry or by chance. Its values are their mean, and its place, neighbours and axis are those of one of them. Only the defect's own atoms, those with the most spin and the most strongly coupled are given, and none that lies nearly as close to the defect's image in the next cell. The values are for one frozen structure, whose spin can be gathered on fewer atoms than ESR finds. A real centre that hops or tunnels between like distortions shows their average, and one on another of the host's sites may differ.", "approximate_point_group": "C1", "shells": [{"nucleus": "¹⁰⁷Ag", "count": 1, "role": "the defect's own", "place_Å": "0.00 0.00 0.00", "from_the_nearest_atom_with_the_most_spin_Å": 2.53, "neighbours": "5 O at 1.99 to 2.53 Å", "spin_on_each_atom": {"HSE06": 0.041, "DD-PBE0": 0.045, "r²SCAN": 0.066, "PBEsol": 0.08}, "spin_in_its_sphere_in_HSE06": {"s": -0.001, "d": 0.043}, "isotropic_a_MHz": {"HSE06": 17.0, "DD-PBE0": 15.8, "r²SCAN": 11.9, "PBEsol": 2.58}, "core's_part_of_a_in_HSE06_MHz": 1.96, "axial_b_MHz": {"HSE06": -3.7, "DD-PBE0": -3.88, "r²SCAN": -4.53, "PBEsol": -5.37}, "principal_values_in_HSE06_MHz": [21.6, 19.8, 9.59], "axis_of_b_in_HSE06": "0.11 -0.47 0.88"}, {"nucleus": "¹⁷O", "count": 1, "role": "the one with the most spin in HSE06", "place_Å": "0.45 -0.78 2.36", "neighbours": "2 Zr at 2.09 to 2.10 Å, 1 O at 2.20 Å, 1 Ag at 2.53 Å and 1 Hf at 2.69 Å", "spin_on_each_atom": {"HSE06": 0.572, "DD-PBE0": 0.557, "r²SCAN": 0.523, "PBEsol": 0.459}, "spin_in_its_sphere_in_HSE06": {"s": 0.009, "p": 0.492}, "isotropic_a_MHz": {"HSE06": -43.4, "DD-PBE0": -38.5, "r²SCAN": -72.1, "PBEsol": -23.6}, "core's_part_of_a_in_HSE06_MHz": 80.0, "axial_b_MHz": {"HSE06": -92.2, "DD-PBE0": -89.9, "r²SCAN": -85.1, "PBEsol": -72.4}, "principal_values_in_HSE06_MHz": [-228, 49.5, 48.3], "axis_of_b_in_HSE06": "0.42 -0.24 0.88", "quadrupole_coupling_eQVzz/h_MHz": {"HSE06": -9.97, "DD-PBE0": -9.67, "r²SCAN": -8.88, "PBEsol": -7.59}, "η_in_HSE06": 0.23}, {"nucleus": "¹⁷O", "count": 1, "place_Å": "1.67 -0.86 4.19", "from_the_nearest_atom_with_the_most_spin_Å": 2.2, "neighbours": "2 Hf at 2.10 to 2.14 Å, 1 Zr at 2.19 Å and 1 O at 2.20 Å", "spin_on_each_atom": {"HSE06": 0.348, "DD-PBE0": 0.349, "r²SCAN": 0.335, "PBEsol": 0.325}, "spin_in_its_sphere_in_HSE06": {"s": 0.009, "p": 0.3}, "isotropic_a_MHz": {"HSE06": -54.0, "DD-PBE0": -49.8, "r²SCAN": -65.4, "PBEsol": -33.7}, "core's_part_of_a_in_HSE06_MHz": 49.1, "axial_b_MHz": {"HSE06": -57.2, "DD-PBE0": -57.0, "r²SCAN": -54.4, "PBEsol": -50.6}, "principal_values_in_HSE06_MHz": [-168, 3.5, 3.01], "axis_of_b_in_HSE06": "0.61 0.23 0.76", "quadrupole_coupling_eQVzz/h_MHz": {"HSE06": -4.76, "DD-PBE0": -4.75, "r²SCAN": -4.34, "PBEsol": -4.04}, "η_in_HSE06": 0.17}, {"nucleus": "⁹¹Zr", "count": 1, "place_Å": "2.31 0.19 2.37", "from_the_nearest_atom_with_the_most_spin_Å": 2.1, "neighbours": "7 O at 2.02 to 2.27 Å", "spin_on_each_atom": {"HSE06": -0.015, "DD-PBE0": -0.014, "r²SCAN": -0.013, "PBEsol": -0.011}, "spin_in_its_sphere_in_HSE06": {"s": -0.003, "p": -0.001, "d": -0.011}, "isotropic_a_MHz": {"HSE06": 13.3, "DD-PBE0": 11.8, "r²SCAN": 11.8, "PBEsol": 9.43}, "axial_b_MHz": {"HSE06": -0.38, "DD-PBE0": -0.33, "r²SCAN": -0.32, "PBEsol": -0.17}, "principal_values_in_HSE06_MHz": [14.0, 13.3, 12.5], "quadrupole_coupling_eQVzz/h_MHz": {"HSE06": -29.1, "DD-PBE0": -29.3, "r²SCAN": -29.8, "PBEsol": -29.8}, "η_in_HSE06": 0.9}, {"nucleus": "¹⁷O", "count": 1, "place_Å": "1.14 1.39 1.01", "from_the_nearest_atom_with_the_most_spin_Å": 2.64, "neighbours": "1 Ag at 2.06 Å, 2 Zr at 2.15 to 2.31 Å and 1 Hf at 2.19 Å", "spin_on_each_atom": {"HSE06": 0.015, "DD-PBE0": 0.015, "r²SCAN": 0.015, "PBEsol": 0.016}, "spin_in_its_sphere_in_HSE06": {"s": 0.001, "p": 0.014}, "isotropic_a_MHz": {"HSE06": -4.49, "DD-PBE0": -4.41, "r²SCAN": -5.5, "PBEsol": -4.66}, "core's_part_of_a_in_HSE06_MHz": 2.3, "axial_b_MHz": {"HSE06": -2.98, "DD-PBE0": -3.0, "r²SCAN": -3.11, "PBEsol": -2.98}, "principal_values_in_HSE06_MHz": [-10.5, -1.65, -1.37], "axis_of_b_in_HSE06": "0.33 0.94 -0.01", "quadrupole_coupling_eQVzz/h_MHz": {"HSE06": -5.07, "DD-PBE0": -5.06, "r²SCAN": -5.01, "PBEsol": -5.0}, "η_in_HSE06": 0.21}, {"nucleus": "⁹¹Zr", "count": 1, "place_Å": "-0.49 -2.64 2.46", "from_the_nearest_atom_with_the_most_spin_Å": 2.09, "neighbours": "7 O at 2.09 to 2.26 Å", "spin_on_each_atom": {"HSE06": -0.005, "DD-PBE0": -0.005, "r²SCAN": -0.005, "PBEsol": -0.002}, "spin_in_its_sphere_in_HSE06": {"s": -0.002, "d": -0.005}, "isotropic_a_MHz": {"HSE06": 8.88, "DD-PBE0": 8.55, "r²SCAN": 8.38, "PBEsol": 7.29}, "axial_b_MHz": {"HSE06": -0.81, "DD-PBE0": -0.8, "r²SCAN": -0.74, "PBEsol": -0.75}, "principal_values_in_HSE06_MHz": [10.2, 9.17, 7.25], "axis_of_b_in_HSE06": "0.52 0.12 0.84", "quadrupole_coupling_eQVzz/h_MHz": {"HSE06": -34.1, "DD-PBE0": -34.0, "r²SCAN": -33.7, "PBEsol": -33.8}, "η_in_HSE06": 0.73}, {"nucleus": "¹⁷⁷Hf", "count": 1, "place_Å": "-0.10 0.15 4.83", "from_the_nearest_atom_with_the_most_spin_Å": 2.69, "neighbours": "8 O at 2.04 to 2.69 Å", "spin_on_each_atom": {"HSE06": -0.009, "DD-PBE0": -0.008, "r²SCAN": -0.008, "PBEsol": -0.006}, "spin_in_its_sphere_in_HSE06": {"p": -0.001, "d": -0.008}, "isotropic_a_MHz": {"HSE06": -9.02, "DD-PBE0": -8.44, "r²SCAN": -7.67, "PBEsol": -5.92}, "axial_b_MHz": {"HSE06": -0.43, "DD-PBE0": -0.4, "r²SCAN": -0.36, "PBEsol": -0.2}, "principal_values_in_HSE06_MHz": [-9.89, -8.92, -8.25], "axis_of_b_in_HSE06": "-0.49 0.42 0.76"}, {"nucleus": "¹⁷⁷Hf", "count": 1, "place_Å": "2.57 -2.60 4.91", "from_the_nearest_atom_with_the_most_spin_Å": 3.79, "neighbours": "7 O at 2.09 to 2.25 Å", "spin_on_each_atom": {"HSE06": 0.001, "DD-PBE0": 0.001, "r²SCAN": 0.001, "PBEsol": 0.003}, "spin_in_its_sphere_in_HSE06": {"d": 0.001}, "isotropic_a_MHz": {"HSE06": -8.28, "DD-PBE0": -8.14, "r²SCAN": -9.29, "PBEsol": -8.28}, "axial_b_MHz": {"HSE06": 0.86, "DD-PBE0": 0.87, "r²SCAN": 0.81, "PBEsol": 0.84}, "principal_values_in_HSE06_MHz": [-9.35, -8.93, -6.55], "axis_of_b_in_HSE06": "-0.20 0.93 0.31"}], "agreement_between_methods": {"about": "Each is against HSE06. The overlap is 1 − Σ|s − s′|/Σ(|s| + |s′|) over all atoms, and is 1 where their spins are the same. The counts and the mean are over the shells above that have a principal value of 5 MHz or more in HSE06, and the mean is of the changes' sizes, in the principal value whose axis lies nearest to that of HSE06's largest. DD-PBE0 has nearly HSE06's share of exact exchange in this host, so their agreement is little test.", "DD-PBE0": {"overlap_of_the_atoms'_spins": 0.99, "shells_with_the_same_sign_of_a": "8 of 8", "same_strongest_shell": true, "mean_change_in_the_largest_principal_value_percent": 4}, "r²SCAN": {"overlap_of_the_atoms'_spins": 0.94, "shells_with_the_same_sign_of_a": "8 of 8", "same_strongest_shell": true, "mean_change_in_the_largest_principal_value_percent": 10}, "PBEsol": {"overlap_of_the_atoms'_spins": 0.87, "shells_with_the_same_sign_of_a": "8 of 8", "same_strongest_shell": true, "mean_change_in_the_largest_principal_value_percent": 23}}, "host_crystal": {"space_group": "Pc", "primitive_cell_Å": ["0.0000 5.0511 0.0000", "-0.0077 0.0000 5.0781", "5.2654 0.0000 -0.0080"], "supercell_matrix": [[-2, 1, -1], [1, -2, -1], [-1, -2, 1]], "nearest_image_Å": 12.5}, "run_times": ["a rough start in PBEsol or PBEsol+U, an HSE06 relaxation, and the couplings in HSE06 and then in the three other methods, in VASP (144 atoms): 9,537 s on 16 vCPUs (Intel Xeon)."]}